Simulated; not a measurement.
{"formula": "BaRuGe2", "space_group": "P2_1/m", "property": "orbital make-up of the electronic states", "method": {"name": "r²SCAN, with Löwdin's projections of the states", "program": "our DFT code", "known_error": "In our tests on 61 crystals, our DFT code and VASP agreed within 0.05 eV on a centre and 1 point on a share nine times in ten, but another choice of orbitals often changes a share by 10 to 60% of itself, and typically moves a centre by 0.1 eV, or by 0.3 for an early metal's d and 0.7 for a metal's p."}, "notes": ["Our DFT code projects the states on free atoms' orbitals, made orthogonal by Löwdin's method, and our own script averages over energy, so counts and shares are approximate.", "A shell's centre is the mean energy of the middle 80% of its filled states, over all its element's atoms, and its marks are the means around their 10% and 90% points. Its count includes its share of the bonds, so a formally empty shell has one too.", "Energies are from the Fermi level, and states are counted down to −12 eV, or −17 for Ba 5p, Ge 4s and Ge 4p. A shell may have gaps between its marks, so its centre is a mean and needn't be a level. Weight in a distant band can pull a mark far out, and the centre too.", "Densities of states are of both spins, and are converged to about 5%, except beside narrow peaks and in dips. Those at the Fermi level are averaged over about 0.1 eV, so beside a steep edge they take in its tail.", "The rest of the states lies in shells that aren't named, such as most elements' outer s, or in no orbital, as between the atoms. Most metals' empty p shells aren't projected on, so their neighbours' counts and shares take in part of that weight.", "The empty d shell of Ba is projected on for the shares, and not for the counts.", "The d shell of Ba is wide enough to take in part of the neighbours' states, so its weight at the Fermi level can be too high.", "These states are calculated without spin–orbit coupling, which would split Ba 5p."], "structure": {"cell": {"a": 4.819, "b": 4.451, "c": 8.677, "beta": 104.3}, "sites": [["Ba", "2e", 0.0957, 0.25, 0.1971], ["Ru", "2e", 0.3722, 0.25, 0.6057], ["Ge", "2e", 0.4514, 0.25, 0.8977], ["Ge", "2e", 0.8094, 0.25, 0.502]], "relaxed_in": "r²SCAN", "starting_structure": "a calculated one from the Alexandria database"}, "values": {"filled_shells": {"Ba 5p": {"electrons_per_atom": 5.9, "centre_eV": -13.18, "lower_mark_eV": -13.6, "upper_mark_eV": -11.7}, "Ru 4d": {"electrons_per_atom": 7.6, "centre_eV": -2.12, "lower_mark_eV": -4.4, "upper_mark_eV": -0.6}, "Ge 4s": {"electrons_per_atom": 1.5, "centre_eV": -8.41, "lower_mark_eV": -10.3, "upper_mark_eV": -4.8}, "Ge 4p": {"electrons_per_atom": 3.0, "centre_eV": -2.6, "lower_mark_eV": -6.7, "upper_mark_eV": -0.6}}, "states_at_the_fermi_level_per_eV_per_atom": 0.51, "mean_states_per_eV_per_atom_in_ranges_from_the_fermi_level": {"−1.5 to 0 eV": 0.74, "−0.3 to 0 eV": 0.51, "0 to 0.3 eV": 0.48, "0 to 1.5 eV": 0.51}, "shares_at_the_fermi_level_percent": {"Ru 4d": 38, "Ge 4p": 34, "Ba 5d": 19, "Ge 4s": 3, "the rest": 6}, "states_at_the_fermi_level_per_eV_per_atom_of_its_element": {"Ba 5d": 0.39, "Ru 4d": 0.76, "Ge 4s": 0.033, "Ge 4p": 0.35}}, "ground_state": {"method": "r²SCAN", "program": "our DFT code", "energy_above_hull_meV_per_atom": 115, "magnetic_order": "none"}, "notes_on_the_results": {"notes": ["Within 1.5 eV of the Fermi level the density of states, per eV and atom and averaged over about 0.1 eV, is highest (0.99) at the lower end of that range. Within 1.5 eV of the Fermi level it is lowest (0.32) at +1.00 eV."]}, "run_times": {"this_property": ["Our DFT code, r²SCAN single point with density of states, 2 runs (8 atoms, 320 k-points, 1,680-point k-mesh for the density of states): 27 to 28 s each on 16 vCPUs (AMD EPYC).", "Of these, the runs added for the analysis of the shells (methods run: r²SCAN) used 7.2 vCPU-minutes.", "Of these, the runs added for the analysis of the Fermi level (methods run: r²SCAN) used 7.5 vCPU-minutes.", "A calculation may also rest on runs that weren't added for it."]}}